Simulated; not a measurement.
{"formula": "CrMoO4", "space_group": "C2/c", "property": "effective masses", "method": {"name": "r²SCAN+U without spin–orbit coupling or phonons, as the bare bands' conductivity masses, averaged over each edge's carriers at 300 K", "program": "The DFT code and BoltzTraP2 26.3.1", "known_error": "We have no test on magnets, whose masses depend strongly on the functional and the U."}, "notes": ["A carrier's mass is the harmonic mean over directions.", "The distance to the next band is the least at one k-point, among the states within 0.1 eV of the edge.", "A density-of-states mass is that of one band with both spins which would hold as many carriers.", "The moments are held in their order, which a real crystal may have lost at 300 K. Another order, even of nearly the same energy, can halve or double a heavy mass.", "These masses can depend strongly on the U, and with the same U two codes differed by a quarter in one of our tests. Real carriers in such a crystal may hop as small polarons, which are left out.", "Coordinates of k are in the reciprocal axes of the conventional cell.", "The remaining notes are on the crystal's structure and ground state.", "In our tests on oxides, the gap in r²SCAN with a U missed measured ones by 0.5 eV on average, and was about as often too wide as too narrow.", "r²SCAN+U can choose the wrong magnetic order, or give one to a crystal that really has none."], "caution": "Some of these results are doubtful; see the notes after them.", "values": {"electron_mass_mₑ": 1.9, "electron_masses_by_direction_mₑ": {"at 4° from [10−1]": 1.2, "at 23° from the normal to the ab plane": 2.4, "along b": 3.3}, "electron_density_of_states_mass_mₑ": 3.0, "effective_density_of_conduction_states_at_300_K_per_cm3": 1.3e+20, "conduction_bottom_at": "near k = (0.5, 0, −0.21)", "distance_to_the_next_conduction_band_of_its_spin_eV": 0.21, "distance_to_the_conduction_bottom_of_the_other_spin_eV": 0.38, "hole_mass_mₑ": 2.2, "hole_masses_by_direction_mₑ": {"normal to the bc plane": 1.3, "along b": 2.7, "along c": 5.0}, "hole_density_of_states_mass_mₑ": 1.6, "effective_density_of_valence_states_at_300_K_per_cm3": 5.2e+19, "valence_top_at": "zone-boundary point k = (1, 0, 0)", "distance_to_the_next_valence_band_of_its_spin_eV": 0.12, "distance_to_the_valence_top_of_the_other_spin_eV": 2.3}, "structure": {"cell": {"a": 10.797, "b": 6.127, "c": 4.75, "beta": 113.35}, "sites": [["Cr", "4c", 0.25, 0.25, 0], ["Mo", "4e", 0, 0.1855, 0.25], ["O", "8f", 0.1048, 0.0956, 0.6562], ["O", "8f", 0.1206, 0.3511, 0.1868]], "relaxed_in": "r²SCAN+U (U = 1 eV on Cr and 2.7 eV on Mo)", "starting_structure": "a calculated one from the Open Quantum Materials Database"}, "ground_state": {"method": "r²SCAN+U", "program": "dft", "energy_above_hull_meV_per_atom": 211, "magnetic_order": "ferromagnetic"}, "notes_on_the_results": {"notes": ["HSE06 puts the conduction bottom near k = (0, 0.51, 0), so the electrons' masses may differ from these.", "The gap of these bands, 0.95 eV, is well under HSE06's, 1.97, but HSE06 can overstate the gaps of such compounds, so either may be the nearer.", "The remaining notes are on the crystal's structure and ground state.", "The crystal lies 211 meV per atom above another structure of this formula, one from the Materials Project in space group Cmmm."]}, "run_times": {"this_property": ["r²SCAN+U single point with band energies, 6 runs (12 atoms, 256 k-points, spin-polarised): from 13 s (bands at 1 k-point) to 32 s (bands at 300 k-points) on 16 vCPUs (AMD EPYC), summing to 2.3 min.", "BoltzTraP2, band interpolation and Boltzmann transport (12 atoms, 7 bands, 633 irreducible k-points): 12 s on 4 vCPUs (AMD EPYC).", "Together these used 38 vCPU-minutes."]}}